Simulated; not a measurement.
{"formula": "ZnNpF6", "space_group": "Fm-3m", "property": "relaxed structure and formation energy", "method": {"name": "r²SCAN", "program": "dft", "known_error": "On compounds of Pa to Cm in our tests, with or without rVV10, it missed over 50 measured formation enthalpies by 0.07 to 0.08 eV per atom and 147 volumes by 2.2% on average."}, "notes": ["A learned potential took the relaxation's first steps, and DFT finished it. No distortion of lower symmetry was looked for, except any that an order of spins or orbitals brings, so the crystal may be unstable against one.", "The values with spin–orbit coupling rest on a further run, with no atom moved and the spins started along c. All the others leave it out. With Pa to Cm we haven't tested the coupling's effect on the formation energy against measurement, and it can differ much between functionals and between programs.", "The hull is built from a list of measured and predicted phases of these elements, in the same method. Most of those were relaxed by a learned potential and then loosely by DFT, which in a few left the potential's cell as it was.", "In our tests the cohesive energies of Th to Cm missed by up to 1 eV per atom.", "The formation energy is relative to hcp Zn, α-Np and F₂ molecules.", "Our list of phases has no other structure of this formula, so none was compared.", "A partly filled 5f shell has several states in r²SCAN, and a calculation can end in one that is up to 0.1 eV per atom above the lowest, with another gap and another ranking of the magnetic orders.", "The moments on neptunium are the spins alone, without the orbital moment, which opposes the spin and is usually as large or larger. The real moments on neptunium, and their order, may be quite different, or they may vanish.", "Neptunium has no stable isotope, so this crystal is radioactive.", "With spin–orbit coupling a gap in r²SCAN is usually too narrow, so it needn't be nearer the real one than the gap without.", "r²SCAN can choose the wrong magnetic order, or give one to a crystal that really has none."], "caution": "Some of these results are doubtful; see the notes after them.", "values": {"formation_energy_eV_per_atom": -3.426, "energy_above_hull_meV_per_atom": 45, "cohesive_energy_eV_per_atom": 4.81, "band_gap_eV": 2.05, "gap_is_direct": true, "least_direct_gap_eV": 2.05, "density_g_per_cm3": 4.72, "volume_Å3_per_atom": 18.31, "magnetic_order": "ferromagnetic", "kind_of_order_is_decided_in_this_method": false, "net_moment_μB_per_formula_unit": 3.0, "formation_energy_with_spin_orbit_eV_per_atom": -3.426, "band_gap_with_spin_orbit_eV": 1.88, "dimensions_of_bonding": 3, "is_polar": false, "nearest_neighbours_Å": {"Zn–F": 2.01, "Np–F": 2.17}, "neighbours": {"Zn": "6 F at 2.01 Å [ZnF₆ octahedron]", "Np": "6 F at 2.17 Å [NpF₆ octahedron]", "F": "1 Zn at 2.01 Å and 1 Np at 2.17 Å"}, "lowest_mixture_of_other_formulas": [{"formula": "NpF4", "space_group": "C2/c", "share_of_atoms": 0.625, "formation_energy_eV_per_atom": -4.0, "structure_is_from": "OQMD"}, {"formula": "ZnF2", "space_group": "P4_2/mnm", "share_of_atoms": 0.375, "formation_energy_eV_per_atom": -2.591, "structure_is_from": "the Materials Project"}], "energy_above_that_mixture_meV_per_atom": 45}, "structure": {"cell": {"a": 8.368}, "sites": [["Zn", "4a", 0, 0, 0], ["Np", "4b", 0.5, 0.5, 0.5], ["F", "24e", 0.2407, 0, 0]], "relaxed_in": "r²SCAN", "before_relaxation": {"source": "a calculated one from the Alexandria database", "space_group": "Fm-3m", "cell": {"a": 8.442}, "sites": [["Zn", "4a", 0, 0, 0], ["Np", "4b", 0.5, 0.5, 0.5], ["F", "24e", 0.2429, 0, 0]]}}, "notes_on_the_results": {"notes": ["Another state ties with parallel spins, which are shown by convention.", "Through its 6 F, Zn shares corners with 6 Np. Through its 6 F, Np shares corners with 6 Zn.", "The magnetic order is undecided, since the lowest states are too close to rank with confidence.", "The band gap is direct, at L. Both edges of the gap belong to the majority spin. r²SCAN puts the filled 5f levels of neptunium too high and the empty ones too low, so the real gap may be much wider than r²SCAN's, as it was by 1.5 to 2 eV in our tests of three dioxides."]}, "run_times": {"relaxation_and_ground_state": ["The learned potential PET-OMat, first guess at the structure, which DFT may not use (8 atoms): 9 s on 4 vCPUs (Intel Xeon).", "r²SCAN single point, 8 runs: from 4 s (8 atoms, 4×4×4 k-mesh, light settings) to 57 s (32 atoms, 16 k-points, spin-polarised, light settings) on 4 vCPUs (AMD EPYC), summing to 2.1 min.", "r²SCAN single point, 2 runs (spin-polarised): 21 s (16 atoms, 256 k-points) and 48 s (32 atoms, 128 k-points) on 16 vCPUs.", "r²SCAN relaxation (8 atoms, 4×4×4 k-mesh, spin-polarised, 5 steps): 23 s on 4 vCPUs (AMD EPYC).", "r²SCAN single point with band energies, 3 runs (8 atoms, spin-polarised): from 8 s (4×4×4 k-mesh, bands at 9 k-points) to 12 s (8×8×8 k-mesh, bands at 32 k-points) on 4 vCPUs (AMD EPYC), summing to 31 s.", "r²SCAN+SOC single point with band energies (8 atoms, 4×4×4 k-mesh, bands at 9 k-points): 49 s on 4 vCPUs (AMD EPYC).", "r²SCAN+SOC single point with band energies (8 atoms, 4×4×4 k-mesh, with a search for the band edges over many further k-points): 27 s on 16 vCPUs (AMD EPYC).", "Together these used 42 vCPU-minutes."]}}